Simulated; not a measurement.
{"material": "amorphous SiO₂/largely crystalline HfO₂ with an oxide layer of 50% B and 50% Lu", "family": "dipole layers between amorphous silica and largely crystalline hafnia", "design": {"dopant": "B", "codopant": "Lu", "share": 50}, "added_cations_1e14_per_cm2": {"B": 3.63, "Lu": 3.63}, "method": "Learned potentials made this structure. NEP89 quenched the two films, and PET-MAD relaxed them, and then, with every mass set to 25 u, melted the middle of the stack at 5000 K, held it at 3200 K for 4.5 ps, cooled it to 1400 K in 9 ps and then to 100 K, and relaxed it. r²SCAN at 500 eV (PAW, Γ point, dipole correction) then relaxed it for up to 12 steps, towards 0.12 eV/Å. Atoms tagged 0 stayed where the potentials put them, and those tagged 2 moved as one body. The undoped stacks' and crystalline oxides' values were calculated beforehand in the DFT code, with the same PAW files. A threshold shift is the vacuum step of a blank, which is the same stack with a layer of HfO₂, less this stack's.", "check_against_measurements": "This method missed its check: for six elements, differences between mean shifts were 0.32 V off, where 0.25 was allowed and predicting no change gives 0.44. That supports a large change's direction, and not its size. The other quantities are unchecked. No measured shift was compared for B. No measured shift was compared for Lu.", "limits": "There is no silicon channel, gate metal or fixed charge, and the layer was put at the interface by hand. The potentials have no explicit long-range electrostatics. PET-MAD's energies favour large dipoles more than r²SCAN's do, so it probably exaggerates differences between layers. The slab's free faces can set its gap. The melt's height is fixed by an assumed volume for each oxide, which the added thickness mostly repeats.", "note": "This is one small glass. Its step scatters from glass to glass by 0.6 to 1.2 V, depending on the layer, so only the mean of many is a prediction. A state's shares are as the DFT code divides it among the atoms, and another division would give other shares.", "zero_of_the_shifts": "The blank only adds HfO₂ to HfO₂, which should shift nothing, yet its vacuum step lies 0.26 ± 0.05 V from that of the stack with no layer, for an unknown cause. So the zero of these shifts is unsure by about that much, and those from the blank were mostly more negative than the measured ones. This layer's mean shift is negative from the blank and positive from the stack with no layer, so the calculation doesn't show which way it moves a threshold.", "threshold_shift_of_all_cells_V": {"mean": -0.141, "standard_error": 0.079, "cells": 125, "mean_from_the_stack_with_no_layer": 0.133}, "r2SCAN": {"vacuum_step_hafnia_less_silica_eV": -1.629, "slab_gap_eV": 4.062, "highest_filled_state_shares": {"Si": 0.0, "O": 0.82, "Hf": 0.03, "Lu": 0.14, "B": 0.0}, "lowest_empty_state_shares": {"Si": 0.0, "O": 0.44, "Hf": 0.56, "Lu": 0.0, "B": 0.0}, "threshold_shift_V": -0.463, "largest_force_left_eV_per_angstrom": 0.086, "dopants": {"B": {"effective_coordination_number": 2.94, "oxygen_bond_angstrom": 1.37, "share_of_its_oxygens_on_Si": 0.33, "share_of_its_oxygens_on_Hf": 0.5}, "Lu": {"effective_coordination_number": 5.05, "oxygen_bond_angstrom": 2.174, "share_of_its_oxygens_on_Si": 0.25, "share_of_its_oxygens_on_Hf": 0.69}}, "Si_O_Si_bridges": 43, "oxygens_on_one_Si": 10, "O_O_bonds": 0}, "structure_from_the_learned_potentials": {"cell_angstrom": [10.5, 10.5, 29.0], "elements": "Si O Si Si Si O O O O Si O O Si O O O O O Si O O Si O O Si Si O Si O Si O O O O Si O O Si O Si O O O Si Si O Si Si Si O Si O O O Si O O O O O O O O Si O O O O O Si O O O Hf Hf Hf Hf Hf Hf O Hf O Hf O O O O O Hf Hf O O O O Hf O O O Hf O O O O O Hf O O O O Hf Hf Hf Hf O O O O O O O O Hf O Hf O O O Hf O O O O Hf O O O O Hf O Hf O O Hf O O O O O O O Lu Lu B O B B Lu O O Lu O O O B", "tags": "11110110001110111110001100100110001001000111100100111100011001000011011112122121111121212221122221111212121121221211221111211221112211222222122211111111111111111111", "positions_angstrom": [[7.516, 8.594, 11.418], [7.18, 10.068, 11.932], [2.587, 8.398, 14.44], [2.182, 7.119, 9.472], [8.864, 7.868, 6.402], [9.976, 1.856, 12.253], [1.236, 5.853, 9.848], [5.533, 2.681, 6.739], [7.373, 4.471, 6.099], [2.384, 2.802, 8.955], [3.039, 9.219, 13.035], [9.142, 3.657, 10.364], [4.484, 5.618, 11.642], [10.433, 10.126, 8.63], [4.12, 9.767, 10.56], [8.857, 1.158, 9.885], [8.9, 8.315, 10.529], [3.247, 1.637, 9.707], [7.975, 7.467, 9.439], [9.747, 3.645, 5.45], [7.304, 3.575, 8.544], [9.928, 2.061, 5.831], [5.266, 4.916, 12.81], [7.495, 7.547, 12.644], [4.35, 5.27, 8.859], [6.373, 3.944, 7.25], [2.193, 8.076, 10.769], [0.784, 9.171, 7.618], [3.167, 4.187, 8.74], [10.25, 4.607, 13.528], [0.491, 4.646, 12.134], [6.188, 0.344, 5.721], [8.029, 0.079, 7.566], [1.421, 7.861, 8.304], [1.52, 4.663, 10.901], [2.064, 2.247, 7.492], [4.922, 0.519, 8.073], [6.388, 1.011, 11.761], [10.311, 8.581, 6.481], [8.949, 4.845, 6.232], [3.718, 6.763, 8.939], [8.787, 5.258, 13.386], [1.356, 8.84, 15.435], [8.539, 4.473, 9.11], [4.487, 0.593, 9.641], [1.906, 10.106, 6.935], [2.13, 1.106, 6.358], [8.894, 2.227, 11.092], [5.07, 1.144, 6.573], [5.334, 5.141, 7.591], [3.495, 8.613, 11.55], [4.403, 7.27, 11.816], [5.848, 1.176, 10.256], [8.08, 5.889, 9.703], [7.746, 10.481, 5.96], [3.649, 1.097, 5.775], [9.071, 6.394, 5.727], [5.173, 5.149, 10.239], [5.174, 1.108, 12.766], [9.815, 1.931, 7.46], [0.899, 1.515, 5.36], [4.006, 8.451, 15.251], [9.45, 4.824, 7.789], [9.256, 0.728, 8.398], [8.181, 7.773, 7.887], [7.981, 8.925, 5.52], [2.961, 4.973, 11.571], [7.501, 2.184, 11.92], [8.751, 1.072, 5.243], [8.052, 6.635, 13.846], [6.597, 8.046, 10.142], [1.306, 3.255, 10.083], [3.37, 8.896, 19.076], [7.056, 9.148, 23.328], [7.12, 0.525, 19.563], [8.806, 6.564, 22.229], [5.304, 1.313, 22.226], [6.611, 4.423, 19.813], [5.304, 6.562, 22.23], [5.221, 0.935, 20.11], [0.196, 3.982, 16.618], [6.45, 9.463, 14.862], [5.838, 2.099, 17.12], [6.978, 2.74, 18.8], [1.803, 10.443, 23.697], [4.205, 1.032, 17.621], [0.059, 5.156, 21.75], [1.873, 6.257, 20.097], [0.055, 9.151, 23.329], [1.804, 6.563, 22.233], [0.051, 10.405, 21.744], [7.031, 0.487, 17.568], [1.824, 2.795, 16.157], [3.553, 10.4, 21.742], [0.055, 3.899, 23.33], [7.056, 2.426, 21.938], [1.802, 2.749, 23.754], [6.354, 4.034, 16.417], [7.608, 7.421, 18.69], [6.477, 1.54, 15.342], [4.821, 3.704, 19.911], [8.806, 8.0, 23.756], [0.443, 5.968, 17.212], [5.304, 10.441, 23.699], [5.927, 7.839, 15.773], [0.056, 7.681, 21.938], [10.06, 2.094, 17.259], [8.97, 1.274, 20.057], [8.803, 10.442, 23.703], [2.935, 4.15, 19.914], [8.806, 1.313, 22.228], [3.555, 9.149, 23.327], [4.002, 7.037, 18.943], [1.804, 8.003, 23.757], [9.729, 9.749, 16.678], [5.53, 6.391, 20.074], [7.057, 10.399, 21.743], [3.554, 7.675, 21.941], [7.187, 9.083, 19.481], [9.671, 7.654, 18.468], [7.804, 7.923, 16.745], [3.358, 0.336, 19.245], [0.054, 2.433, 21.936], [0.054, 5.977, 19.26], [0.495, 3.954, 18.812], [7.056, 7.676, 21.939], [8.802, 5.191, 23.7], [0.189, 1.838, 19.119], [1.398, 0.421, 18.347], [10.066, 3.139, 14.241], [5.305, 2.749, 23.753], [3.551, 5.148, 21.747], [10.019, 7.851, 16.409], [8.663, 6.094, 20.095], [7.052, 5.15, 21.745], [3.554, 2.426, 21.939], [5.303, 5.19, 23.703], [3.553, 3.898, 23.33], [8.806, 2.75, 23.756], [1.802, 1.315, 22.225], [9.2, 7.422, 14.654], [5.305, 8.0, 23.753], [7.055, 3.897, 23.328], [1.804, 5.192, 23.709], [3.173, 5.287, 15.159], [2.096, 6.948, 13.875], [0.792, 5.157, 14.71], [5.425, 7.429, 17.65], [9.745, 0.839, 14.468], [2.685, 0.904, 15.066], [4.77, 0.37, 14.576], [5.042, 4.469, 14.755], [7.488, 4.595, 16.95], [3.364, 5.226, 18.35], [2.897, 2.166, 15.588], [2.095, 5.786, 14.588], [0.852, 0.499, 16.187], [2.102, 2.133, 20.022], [7.24, 5.357, 18.098], [8.024, 0.102, 15.691], [6.684, 6.292, 14.742], [8.737, 4.452, 16.48], [4.188, 2.633, 15.504], [9.894, 1.878, 13.633]]}, "structure_after_r2SCAN": {"cell_angstrom": [10.5, 10.5, 29.0], "elements": "Si O Si Si Si O O O O Si O O Si O O O O O Si O O Si O O Si Si O Si O Si O O O O Si O O Si O Si O O O Si Si O Si Si Si O Si O O O Si O O O O O O O O Si O O O O O Si O O O Hf Hf Hf Hf Hf Hf O Hf O Hf O O O O O Hf Hf O O O O Hf O O O Hf O O O O O Hf O O O O Hf Hf Hf Hf O O O O O O O O Hf O Hf O O O Hf O O O O Hf O O O O Hf O Hf O O Hf O O O O O O O Lu Lu B O B B Lu O O Lu O O O B", "tags": "11110110001110111110001100100110001001000111100100111100011001000011011112122121111121212221122221111212121121221211221111211221112211222222122211111111111111111111", "positions_angstrom": [[7.64, 8.702, 11.392], [7.29, 10.193, 11.838], [2.779, 8.614, 14.452], [2.205, 7.154, 9.477], [8.864, 7.868, 6.402], [10.044, 1.966, 12.27], [1.288, 5.882, 9.877], [5.533, 2.681, 6.739], [7.373, 4.471, 6.099], [2.384, 2.802, 8.955], [3.119, 9.331, 12.99], [9.221, 3.709, 10.331], [4.548, 5.669, 11.64], [10.433, 10.126, 8.63], [4.206, 9.796, 10.541], [8.92, 1.2, 9.893], [8.979, 8.359, 10.467], [3.244, 1.636, 9.703], [8.004, 7.483, 9.445], [9.747, 3.645, 5.45], [7.304, 3.575, 8.544], [9.928, 2.061, 5.831], [5.381, 5.046, 12.824], [7.707, 7.766, 12.701], [4.35, 5.27, 8.859], [6.373, 3.944, 7.25], [2.244, 8.144, 10.75], [0.784, 9.171, 7.618], [3.167, 4.187, 8.74], [10.411, 4.77, 13.578], [0.573, 4.742, 12.154], [6.188, 0.344, 5.721], [8.029, 0.079, 7.566], [1.421, 7.861, 8.304], [1.597, 4.693, 10.919], [2.064, 2.247, 7.492], [4.922, 0.519, 8.073], [6.468, 1.118, 11.722], [10.311, 8.581, 6.481], [8.949, 4.845, 6.232], [3.718, 6.763, 8.939], [8.982, 5.495, 13.487], [1.597, 9.121, 15.477], [8.535, 4.492, 9.104], [4.514, 0.634, 9.64], [1.906, 10.106, 6.935], [2.13, 1.106, 6.358], [8.978, 2.295, 11.082], [5.07, 1.144, 6.573], [5.334, 5.141, 7.591], [3.55, 8.672, 11.534], [4.44, 7.318, 11.803], [5.845, 1.288, 10.251], [8.077, 5.905, 9.71], [7.746, 10.481, 5.96], [3.649, 1.097, 5.775], [9.071, 6.394, 5.727], [5.195, 5.16, 10.23], [5.318, 1.201, 12.802], [9.815, 1.931, 7.46], [0.899, 1.515, 5.36], [4.226, 8.693, 15.219], [9.45, 4.824, 7.789], [9.256, 0.728, 8.398], [8.181, 7.773, 7.887], [7.981, 8.925, 5.52], [3.034, 5.0, 11.604], [7.569, 2.297, 11.875], [8.751, 1.072, 5.243], [8.278, 6.891, 13.916], [6.662, 8.087, 10.196], [1.353, 3.276, 10.125], [3.639, 9.237, 19.176], [7.354, 9.478, 23.4], [7.409, 0.838, 19.643], [9.104, 6.894, 22.302], [5.602, 1.642, 22.299], [6.917, 4.752, 19.883], [5.602, 6.892, 22.303], [5.516, 1.265, 20.182], [0.471, 4.289, 16.718], [6.665, 9.738, 14.95], [6.158, 2.402, 17.177], [7.268, 3.073, 18.88], [2.101, 10.773, 23.77], [4.533, 1.296, 17.667], [0.357, 5.485, 21.822], [2.165, 6.602, 20.166], [0.353, 9.481, 23.401], [2.102, 6.892, 22.306], [0.35, 10.735, 21.817], [7.364, 0.824, 17.65], [2.101, 3.104, 16.255], [3.851, 10.73, 21.815], [0.353, 4.228, 23.403], [7.354, 2.755, 22.011], [2.1, 3.079, 23.827], [6.655, 4.325, 16.474], [7.885, 7.742, 18.747], [6.767, 1.82, 15.395], [5.129, 4.026, 20.014], [9.104, 8.33, 23.828], [0.765, 6.289, 17.272], [5.602, 10.771, 23.772], [6.144, 8.112, 15.828], [0.354, 8.011, 22.011], [10.331, 2.405, 17.335], [9.265, 1.585, 20.134], [9.101, 10.771, 23.776], [3.252, 4.465, 20.0], [9.104, 1.643, 22.301], [3.853, 9.478, 23.4], [4.266, 7.372, 19.044], [2.103, 8.332, 23.83], [10.004, 10.021, 16.768], [5.822, 6.731, 20.144], [7.355, 10.728, 21.816], [3.852, 8.004, 22.014], [7.395, 9.395, 19.524], [9.936, 7.956, 18.513], [8.037, 8.235, 16.797], [3.654, 0.673, 19.293], [0.352, 2.763, 22.008], [0.349, 6.301, 19.323], [0.756, 4.273, 18.898], [7.354, 8.005, 22.012], [9.1, 5.521, 23.773], [0.481, 2.145, 19.183], [1.691, 0.751, 18.39], [10.192, 3.302, 14.244], [5.603, 3.079, 23.825], [3.849, 5.478, 21.82], [10.284, 8.134, 16.455], [8.952, 6.407, 20.157], [7.35, 5.479, 21.817], [3.852, 2.756, 22.012], [5.601, 5.52, 23.775], [3.852, 4.227, 23.403], [9.104, 3.079, 23.829], [2.1, 1.644, 22.297], [9.425, 7.687, 14.716], [5.603, 8.33, 23.826], [7.353, 4.227, 23.401], [2.103, 5.522, 23.782], [3.383, 5.492, 15.184], [2.222, 7.155, 13.98], [0.997, 5.295, 14.739], [5.622, 7.77, 17.702], [10.001, 1.011, 14.513], [2.923, 1.224, 15.115], [5.02, 0.668, 14.696], [5.294, 4.756, 14.81], [7.755, 4.932, 17.022], [3.663, 5.537, 18.445], [3.155, 2.469, 15.663], [2.284, 5.973, 14.636], [1.094, 0.791, 16.23], [2.402, 2.45, 20.084], [7.454, 5.702, 18.153], [8.277, 0.324, 15.765], [6.903, 6.554, 14.809], [9.024, 4.819, 16.589], [4.461, 2.91, 15.593], [10.05, 2.041, 13.645]]}, "run_times": ["melt and quench of 2 cells with the learned potential PET-MAD, 64 runs (164 atoms): 3,859 to 5,714 s each on 4 vCPUs (AMD EPYC, Intel Xeon).", "r²SCAN relaxation, 127 runs (164 atoms): 118 to 786 s each on 16 vCPUs (AMD EPYC, Intel Xeon).", "HSE06 single point, 4 runs (164 atoms): 453 to 815 s each on 16 vCPUs (AMD EPYC, Intel Xeon)."]}